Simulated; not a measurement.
{"material": "amorphous SiO₂/largely crystalline HfO₂ with an oxide layer of 50% Ba and 50% Y", "family": "dipole layers between amorphous silica and largely crystalline hafnia", "design": {"dopant": "Y", "codopant": "Ba", "share": 50}, "added_cations_1e14_per_cm2": {"Ba": 3.63, "Y": 3.63}, "method": "Learned potentials made this structure. NEP89 quenched the two films, and PET-MAD relaxed them, and then, with every mass set to 25 u, melted the middle of the stack at 5000 K, held it at 3200 K for 4.5 ps, cooled it to 1400 K in 9 ps and then to 100 K, and relaxed it. r²SCAN at 500 eV (PAW, Γ point, dipole correction) then relaxed it for up to 12 steps, towards 0.12 eV/Å. Atoms tagged 0 stayed where the potentials put them, and those tagged 2 moved as one body. The undoped stacks' and crystalline oxides' values were calculated beforehand in the DFT code, with the same PAW files. A threshold shift is the vacuum step of a blank, which is the same stack with a layer of HfO₂, less this stack's.", "check_against_measurements": "This method missed its check: for six elements, differences between mean shifts were 0.32 V off, where 0.25 was allowed and predicting no change gives 0.44. That supports a large change's direction, and not its size. The other quantities are unchecked. No measured shift was compared for Ba. Measured with Y alone, in other stacks: −0.14 V for 0.1 nm of its oxide, and −0.22 V for 0.7 nm (Zheng et al., IEEE Transactions on Electron Devices, 2022).", "limits": "There is no silicon channel, gate metal or fixed charge, and the layer was put at the interface by hand. The potentials have no explicit long-range electrostatics. PET-MAD's energies favour large dipoles more than r²SCAN's do, so it probably exaggerates differences between layers. The slab's free faces can set its gap. The melt's height is fixed by an assumed volume for each oxide, which the added thickness mostly repeats.", "note": "This is one small glass. Its step scatters from glass to glass by 0.6 to 1.2 V, depending on the layer, so only the mean of many is a prediction. A state's shares are as the DFT code divides it among the atoms, and another division would give other shares.", "zero_of_the_shifts": "The blank only adds HfO₂ to HfO₂, which should shift nothing, yet its vacuum step lies 0.26 ± 0.05 V from that of the stack with no layer, for an unknown cause. So the zero of these shifts is unsure by about that much, and those from the blank were mostly more negative than the measured ones.", "threshold_shift_of_all_cells_V": {"mean": -1.091, "standard_error": 0.063, "cells": 128, "mean_from_the_stack_with_no_layer": -0.827}, "r2SCAN": {"vacuum_step_hafnia_less_silica_eV": -1.055, "slab_gap_eV": 3.947, "highest_filled_state_shares": {"O": 0.95, "Si": 0.01, "Hf": 0.03, "Ba": 0.01, "Y": 0.0}, "lowest_empty_state_shares": {"O": 0.4, "Si": 0.0, "Hf": 0.6, "Ba": 0.0, "Y": 0.0}, "threshold_shift_V": -0.24, "largest_force_left_eV_per_angstrom": 0.07, "dopants": {"Ba": {"effective_coordination_number": 5.57, "oxygen_bond_angstrom": 2.721, "share_of_its_oxygens_on_Si": 0.65, "share_of_its_oxygens_on_Hf": 0.45}, "Y": {"effective_coordination_number": 5.31, "oxygen_bond_angstrom": 2.257, "share_of_its_oxygens_on_Si": 0.56, "share_of_its_oxygens_on_Hf": 0.5}}, "Si_O_Si_bridges": 39, "oxygens_on_one_Si": 18, "O_O_bonds": 0}, "structure_from_the_learned_potentials": {"cell_angstrom": [10.5, 10.5, 29.0], "elements": "O O Si O O O O Si O O O Si O O O Si O Si Si O O O O O O O Si O Si Si O O O Si O O Si O Si O Si O O O O Si O O Si O Si O O O O Si O O Si O O Si Si O O Si Si O Si Si O O O O Hf O O O O O O O O O Hf Hf O Hf Hf O O Hf O Hf O O O Hf O Hf Hf O O O O O O Hf Hf O O O Hf Hf O O Hf O Hf O O Hf O O O Hf O O O O Hf Hf O Hf O O O Hf O O O O Hf Hf O Ba Y O O O O O Y Y Y Ba O O Ba O Ba O", "tags": "100010011000011001001011001001101010111110011001111100111000010011110011221211122212221211122112112121212221221112121211222212211112221121112121111111111111111111", "positions_angstrom": [[6.558, 9.151, 9.836], [10.329, 9.98, 5.347], [3.38, 1.358, 6.05], [6.757, 5.049, 8.244], [0.704, 9.716, 9.93], [6.169, 8.656, 5.547], [4.841, 9.188, 7.729], [4.859, 6.502, 10.702], [0.118, 2.737, 10.702], [3.032, 5.545, 5.122], [8.821, 7.913, 5.423], [7.364, 7.682, 6.09], [7.902, 3.769, 6.275], [8.416, 7.348, 10.257], [8.513, 6.179, 12.644], [0.332, 0.782, 6.165], [10.494, 8.426, 7.455], [3.927, 2.217, 9.074], [10.331, 9.633, 8.544], [9.469, 2.91, 8.271], [2.342, 3.635, 12.157], [4.723, 3.605, 8.871], [9.083, 4.823, 10.363], [4.534, 1.034, 9.954], [10.488, 4.592, 6.567], [1.016, 7.548, 5.156], [10.031, 3.776, 9.569], [3.54, 8.05, 5.784], [9.413, 3.357, 6.71], [4.568, 8.666, 12.93], [1.866, 1.175, 11.992], [0.295, 0.471, 7.769], [2.452, 2.46, 9.745], [10.304, 8.426, 5.825], [1.966, 6.143, 13.01], [1.853, 0.997, 5.729], [9.215, 1.418, 14.652], [0.688, 8.563, 13.055], [3.094, 5.099, 12.432], [8.439, 9.624, 11.68], [6.142, 1.693, 15.243], [9.912, 2.078, 5.843], [6.963, 6.157, 5.786], [6.879, 3.007, 10.339], [0.801, 4.655, 9.029], [3.625, 4.202, 5.888], [1.872, 6.428, 7.287], [5.193, 7.512, 11.924], [8.137, 8.921, 10.262], [5.993, 5.332, 10.677], [6.164, 4.156, 9.511], [9.577, 2.321, 15.952], [3.558, 1.579, 7.657], [3.666, 2.724, 5.198], [5.015, 7.197, 9.23], [6.018, 8.299, 8.558], [9.429, 1.939, 13.131], [4.324, 0.111, 5.583], [2.386, 6.914, 5.803], [5.187, 4.408, 6.255], [7.48, 7.823, 7.69], [1.391, 7.416, 12.098], [4.714, 9.126, 6.128], [2.556, 3.998, 7.111], [2.548, 8.107, 11.235], [1.676, 2.583, 11.133], [9.191, 6.252, 11.199], [5.22, 1.997, 13.883], [6.7, 4.818, 6.632], [1.29, 4.928, 7.523], [0.236, 6.728, 11.187], [8.814, 9.752, 9.052], [6.387, 5.624, 23.814], [1.137, 8.378, 22.053], [4.435, 0.673, 19.722], [1.128, 5.65, 21.862], [4.881, 7.497, 19.27], [8.079, 9.843, 18.084], [5.37, 2.208, 19.09], [4.64, 8.38, 22.042], [4.639, 0.405, 21.857], [6.387, 0.374, 23.809], [6.094, 8.237, 16.489], [2.884, 5.625, 23.808], [9.889, 9.498, 22.351], [8.135, 1.661, 23.446], [2.914, 4.406, 20.278], [8.136, 6.91, 23.444], [1.185, 0.337, 19.731], [2.686, 1.552, 19.507], [2.544, 6.471, 18.855], [4.637, 1.662, 23.44], [4.635, 3.128, 22.051], [3.17, 1.697, 13.884], [6.412, 4.719, 20.051], [9.886, 8.062, 23.878], [0.797, 4.197, 17.907], [8.282, 0.523, 19.661], [6.384, 8.065, 23.865], [4.464, 5.573, 19.646], [4.636, 6.915, 23.435], [1.263, 9.438, 18.253], [6.384, 2.815, 23.875], [5.416, 0.576, 16.088], [1.132, 3.126, 22.051], [9.884, 5.621, 23.814], [8.142, 8.375, 22.053], [6.359, 8.683, 18.399], [9.882, 4.244, 22.344], [9.883, 2.813, 23.871], [7.722, 7.314, 18.891], [9.836, 4.212, 20.228], [8.359, 5.625, 19.704], [2.883, 4.246, 22.344], [7.905, 2.19, 18.638], [2.89, 8.064, 23.865], [3.032, 8.388, 18.54], [9.89, 0.372, 23.823], [6.384, 3.509, 18.052], [3.04, 8.196, 16.552], [2.884, 2.814, 23.871], [2.89, 9.497, 22.34], [8.142, 0.399, 21.866], [4.638, 5.65, 21.858], [10.194, 6.616, 19.433], [1.135, 1.661, 23.443], [2.891, 0.373, 23.807], [10.229, 1.488, 18.992], [6.42, 10.026, 20.125], [5.796, 9.18, 13.904], [9.674, 3.036, 17.805], [6.386, 4.246, 22.345], [8.133, 3.121, 22.051], [1.133, 6.912, 23.442], [4.848, 4.83, 17.861], [2.487, 2.967, 15.006], [8.134, 5.649, 21.862], [1.113, 5.167, 19.598], [2.893, 0.112, 14.965], [2.9, 9.563, 20.27], [1.132, 0.403, 21.862], [6.369, 3.071, 16.061], [6.393, 9.497, 22.34], [4.596, 9.293, 15.664], [4.159, 10.031, 12.15], [8.185, 8.222, 14.496], [10.33, 0.081, 12.266], [8.249, 4.58, 17.96], [3.504, 5.647, 10.94], [7.578, 1.132, 14.675], [3.545, 8.182, 14.088], [10.039, 10.483, 14.569], [2.882, 10.043, 10.411], [1.33, 8.989, 15.194], [9.77, 8.352, 18.208], [6.873, 4.256, 12.942], [4.31, 4.878, 13.42], [4.515, 9.826, 18.155], [6.406, 0.852, 11.675], [10.186, 7.995, 16.15], [3.083, 5.186, 15.922], [9.836, 9.737, 20.228]]}, "structure_after_r2SCAN": {"cell_angstrom": [10.5, 10.5, 29.0], "elements": "O O Si O O O O Si O O O Si O O O Si O Si Si O O O O O O O Si O Si Si O O O Si O O Si O Si O Si O O O O Si O O Si O Si O O O O Si O O Si O O Si Si O O Si Si O Si Si O O O O Hf O O O O O O O O O Hf Hf O Hf Hf O O Hf O Hf O O O Hf O Hf Hf O O O O O O Hf Hf O O O Hf Hf O O Hf O Hf O O Hf O O O Hf O O O O Hf Hf O Hf O O O Hf O O O O Hf Hf O Ba Y O O O O O Y Y Y Ba O O Ba O Ba O", "tags": "100010011000011001001011001001101010111110011001111100111000010011110011221211122212221211122112112121212221221112121211222212211112221121112121111111111111111111", "positions_angstrom": [[6.547, 9.102, 9.809], [10.329, 9.98, 5.347], [3.38, 1.358, 6.05], [6.757, 5.049, 8.244], [0.71, 9.725, 9.914], [6.169, 8.656, 5.547], [4.841, 9.188, 7.729], [4.863, 6.439, 10.597], [0.111, 2.607, 10.646], [3.032, 5.545, 5.122], [8.821, 7.913, 5.423], [7.364, 7.682, 6.09], [7.902, 3.769, 6.275], [8.356, 7.237, 10.168], [8.528, 6.106, 12.58], [0.332, 0.782, 6.165], [10.494, 8.426, 7.455], [3.949, 2.206, 9.072], [10.331, 9.633, 8.544], [9.469, 2.91, 8.271], [2.191, 3.705, 12.026], [4.723, 3.605, 8.871], [9.094, 4.741, 10.348], [4.584, 1.012, 9.92], [10.488, 4.592, 6.567], [1.016, 7.548, 5.156], [10.057, 3.717, 9.568], [3.54, 8.05, 5.784], [9.413, 3.357, 6.71], [4.57, 8.594, 12.8], [1.906, 1.114, 11.949], [0.295, 0.471, 7.769], [2.475, 2.386, 9.74], [10.304, 8.426, 5.825], [1.95, 6.148, 12.834], [1.853, 0.997, 5.729], [9.214, 1.11, 14.536], [0.786, 8.539, 12.821], [3.059, 5.063, 12.308], [8.456, 9.465, 11.646], [6.204, 1.327, 15.08], [9.912, 2.078, 5.843], [6.963, 6.157, 5.786], [6.921, 2.96, 10.265], [0.825, 4.604, 9.028], [3.625, 4.202, 5.888], [1.872, 6.428, 7.287], [5.208, 7.508, 11.755], [8.123, 8.812, 10.22], [6.008, 5.283, 10.664], [6.185, 4.125, 9.493], [9.592, 2.014, 15.814], [3.558, 1.579, 7.657], [3.666, 2.724, 5.198], [5.041, 7.108, 9.115], [6.014, 8.265, 8.527], [9.294, 1.707, 13.031], [4.324, 0.111, 5.583], [2.386, 6.914, 5.803], [5.187, 4.408, 6.255], [7.48, 7.823, 7.69], [1.422, 7.376, 11.86], [4.714, 9.126, 6.128], [2.556, 3.998, 7.111], [2.585, 8.025, 10.962], [1.667, 2.526, 11.114], [9.18, 6.187, 11.128], [5.322, 1.711, 13.726], [6.7, 4.818, 6.632], [1.29, 4.928, 7.523], [0.207, 6.717, 11.012], [8.813, 9.709, 9.054], [6.399, 5.072, 23.535], [1.149, 7.826, 21.775], [4.451, 0.153, 19.451], [1.141, 5.099, 21.583], [4.899, 6.973, 18.968], [8.104, 9.344, 17.807], [5.402, 1.675, 18.851], [4.653, 7.828, 21.763], [4.652, -0.147, 21.578], [6.4, -0.178, 23.531], [6.133, 7.839, 16.217], [2.897, 5.074, 23.529], [9.902, 8.946, 22.072], [8.148, 1.109, 23.168], [2.926, 3.881, 20.008], [8.148, 6.358, 23.165], [1.2, -0.196, 19.454], [2.704, 1.012, 19.24], [2.558, 5.956, 18.597], [4.649, 1.111, 23.162], [4.648, 2.577, 21.772], [3.286, 1.21, 13.744], [6.419, 4.204, 19.786], [9.899, 7.511, 23.6], [0.861, 3.731, 17.659], [8.306, 0.002, 19.392], [6.397, 7.514, 23.587], [4.472, 5.056, 19.38], [4.649, 6.363, 23.156], [1.281, 8.925, 17.966], [6.397, 2.263, 23.596], [5.381, 0.305, 15.965], [1.145, 2.574, 21.772], [9.896, 5.069, 23.535], [8.155, 7.823, 21.774], [6.389, 8.17, 18.144], [9.894, 3.693, 22.065], [9.896, 2.261, 23.592], [7.742, 6.807, 18.618], [9.852, 3.67, 19.923], [8.376, 5.141, 19.453], [2.896, 3.694, 22.065], [7.926, 1.712, 18.456], [2.902, 7.513, 23.586], [3.047, 7.863, 18.268], [9.902, -0.179, 23.544], [6.408, 3.021, 17.844], [3.06, 7.701, 16.3], [2.897, 2.262, 23.592], [2.902, 8.946, 22.061], [8.155, -0.153, 21.587], [4.65, 5.098, 21.579], [10.202, 6.115, 19.201], [1.147, 1.11, 23.164], [2.904, -0.178, 23.529], [10.238, 0.956, 18.754], [6.434, 9.486, 19.851], [5.771, 9.095, 13.781], [9.704, 2.602, 17.69], [6.399, 3.695, 22.066], [8.146, 2.57, 21.772], [1.146, 6.36, 23.164], [4.827, 4.285, 17.618], [2.528, 2.597, 14.66], [8.146, 5.098, 21.583], [1.139, 4.68, 19.36], [2.894, -0.225, 14.974], [2.912, 9.018, 19.996], [1.145, -0.149, 21.583], [6.51, 2.723, 15.839], [6.406, 8.946, 22.061], [4.59, 8.977, 15.553], [4.078, 9.996, 12.117], [8.184, 8.151, 14.325], [10.36, -0.023, 12.123], [8.258, 4.114, 17.732], [3.516, 5.583, 10.818], [7.629, 0.635, 14.646], [3.551, 8.007, 13.887], [10.125, 10.248, 14.414], [2.915, 10.014, 10.29], [1.363, 8.629, 14.998], [9.786, 7.842, 17.937], [6.802, 4.24, 13.02], [4.262, 4.809, 13.308], [4.524, 9.317, 17.861], [6.535, 0.814, 11.544], [10.208, 7.584, 15.88], [2.896, 4.712, 15.807], [9.854, 9.194, 19.953]]}, "run_times": ["melt and quench of 2 cells with the learned potential PET-MAD, 64 runs (162 atoms): 2,029 to 4,530 s each on 4 vCPUs (AMD EPYC, Intel Xeon).", "r²SCAN relaxation, 128 runs (162 atoms): 105 to 1,453 s each on 16 vCPUs (AMD EPYC, Intel Xeon).", "HSE06 single point, 4 runs (162 atoms): 361 to 460 s each on 16 vCPUs (AMD EPYC)."]}